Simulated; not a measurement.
{"formula": "NaCuRe2O8", "space_group": "C2/m", "property": "refractive index and optical absorption", "method": {"name": "r²SCAN by independent particles, moved to HSE06's gap, without excitons, local fields, phonons or spin–orbit coupling", "program": "dft", "known_error": "In our tests on 54 crystals with direct gaps over 1.2 eV, it missed the refractive index measured below the gap by 3% on average, while Abbe numbers were about a quarter too high, and absorption near the edge was often only half the measured."}, "notes": ["If p, d or f levels of Re form a band edge, spin–orbit coupling mixes them, which can brighten a weak or forbidden transition, though not one that parity forbids, and can shrink the spread between polarisations.", "The onsets share the error of HSE06's gap. In our tests on 25 oxides of early transition metals to which it gave 2 to 4 eV, HSE06 missed the measured gap, mostly an edge of absorption, by 0.4 eV on average, and was usually too wide.", "Coordinates of k are in the reciprocal axes of the conventional cell.", "The remaining notes are on the crystal's structure and ground state.", "r²SCAN binds monovalent Cu in oxides too weakly against divalent Cu and the metal, by about 0.1 eV for each Cu atom in our test against measurement. So it makes Cu₂O unstable against CuO and Cu, though the real one is stable.", "r²SCAN puts Cu's and Ag's filled d levels too high, so such a compound's gap is typically 0.8 to 1.5 eV too narrow, and can close."], "values": {"refractive_index_at_long_wavelengths": 2.15, "electronic_permittivity": 4.61, "refractive_index_at_589_nm": 2.51, "refractive_index_at_589_nm_by_polarisation": {"at 12° from c": 1.95, "at 15° from a": 2.56, "along b": 2.92}, "birefringence_at_long_wavelengths": 0.448, "birefringence_at_589_nm": 0.961, "abbe_number": null, "onset_of_direct_absorption_at_1_per_μm_eV": 2.21, "onset_above_band_gap_eV": 0.06, "onset_of_direct_absorption_at_10_per_μm_eV": 2.48, "direct_absorption_at_589_nm_per_μm": 0, "efficiency_of_an_ideal_solar_cell_0.5_μm_thick_by_direct_absorption_percent": 17.9}, "structure": {"cell": {"a": 11.425, "b": 5.566, "c": 6.482, "beta": 117.79}, "sites": [["Na", "2a", 0, 0, 0], ["Cu", "2d", 0, 0.5, 0.5], ["Re", "4i", 0.1967, 0, 0.6682], ["O", "4i", 0.1638, 0, 0.3778], ["O", "4i", 0.3647, 0, 0.8425], ["O", "8j", 0.1219, 0.251, 0.7194]], "relaxed_in": "r²SCAN", "starting_structure": "a calculated one from the Alexandria database"}, "ground_state": {"method": "r²SCAN", "program": "dft", "energy_above_hull_meV_per_atom": 78, "magnetic_order": "none"}, "notes_on_the_results": {"notes": ["Every transition is moved up by 0.97 eV, which makes the least direct gap 2.15 eV, as in HSE06. That is also its band gap.", "The transition across r²SCAN's least direct gap, at the zone-boundary point k = (0.5, 0.5, −0.5), is forbidden or nearly so: its Kane energy 2|p|²/m is under 0.01 eV. No transition at that point up to 3.0 eV higher has a mean Kane energy of 1 eV.", "Some polarisation reaches 1 per μm at 2.19 eV, and at 2.57 eV all of them do, a spread of 0.37 eV. The first polarisation lies along b and the last at 17° from c, 90° apart.", "Up to 9 eV, the mean ε₂, smoothed by 0.1 eV, has peaks of 6.5 at 2.6 eV, 2.4 at 4.0 eV, 6.1 at 6.2 eV and 3.7 at 8.6 eV.", "The mean index rises by 1.0903 from 656 to 486 nm, for an Abbe number of 1.4, which doesn't count, since the crystal absorbs at or near those wavelengths.", "Sunlight (AM1.5G) offers 11.5 mA/cm² above the band gap of 2.15 eV, of which a film 500 nm thick on a mirror, with no reflection at its front, absorbs 10.5. With only the radiative loss of a perfect absorber with that gap, a film's efficiency would be 17.9%."]}, "run_times": {"this_property": ["HSE06 single point with band energies (12 atoms, 100 k-points, bands at 4 k-points): 17 s on 16 vCPUs (Intel Xeon).", "r²SCAN single point with independent-particle optics (12 atoms, 100 k-points, 102 bands, k·p interpolation between the k-points): 36 s on 4 vCPUs (Intel Xeon).", "r²SCAN single point with independent-particle optics (12 atoms, 100 k-points, 1 k-point for the optics, 27 empty bands): 22 s on 4 vCPUs (Intel Xeon).", "Together these used 8.4 vCPU-minutes."]}}